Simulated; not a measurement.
{"formula": "Ag3Zn", "space_group": "C2/m", "property": "Bader charges", "method": {"name": "r²SCAN, with Bader's analysis of the density", "program": "our DFT code", "known_error": "In our tests on over 100 crystals, our DFT code's and VASP's mean charges of an element differed by 0.01 e in the median, and by about 0.3 e at most, in perchlorates, where our DFT code's match a calculation with all the electrons."}, "notes": ["A Bader charge is not an oxidation state: in a salt it's usually smaller, and in an alloy it also counts how the atoms share the space.", "Our own script averages the atoms' charges, and gives any maximum of the density on a bond between two like atoms of a non-metal or metalloid to those atoms.", "Electrons between the atoms, as in an electride, count as an atom's unless the density has a maximum there."], "values": {"mean_charges_e": {"Ag": -0.09, "Zn": 0.28}, "mean_basin_volumes_Å3": {"Ag": 17.4, "Zn": 13.9}}, "structure": {"cell": {"a": 9.529, "b": 2.901, "c": 4.899, "beta": 102.99}, "sites": [["Ag", "2a", 0, 0, 0], ["Ag", "4i", 0.2409, 0, 0.7428], ["Zn", "2d", 0, 0.5, 0.5]], "relaxed_in": "r²SCAN", "starting_structure": "a calculated one from the Alexandria database"}, "ground_state": {"method": "r²SCAN", "program": "our DFT code", "energy_above_hull_meV_per_atom": 15, "magnetic_order": "none"}, "run_times": {"this_property": ["Our DFT code, r²SCAN single point with Bader charges (4 atoms, 3,430 k-points): 19 s on 16 vCPUs (Intel Xeon)."]}}